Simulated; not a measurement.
{"material": "Fm-3m NiSi₂(110) on Fd-3m YRh₂(110)", "family": "joints between two conductors", "design": {"substrate": "YRh2", "film": "NiSi2", "fit": 1}, "method": "One abrupt interface between two stoichiometric slabs in vacuum, at 0 K, with the film strained to the substrate. Indices are on the axes of each space group's standard setting. Each crystal was relaxed beforehand in r²SCAN+rVV10 in VASP. The learned potential PET-MAD ranked its faces and endings, and with D3 chose the arrangement, and but for magnetic metals and some other magnets set the film's thinning and inner displacements and each slab's far face, which DFT holds as they are. r²SCAN+rVV10 in our DFT code (PAW, 480 eV, dipole correction) relaxed up to 6 Å on each side of the interface, and the same atoms of each slab alone, for up to three pairs of endings. The values are those of the pair with the highest work of separation less the cost of its two cuts, which is the potential's less what the bare slabs gain in DFT.", "check_against_measurements": {"summary": "The works were compared with published values for 30 pairs. The 6 pairs of solid elements, whose values rest on estimated surface energies, were 0.27 J/m² off (root mean square), but the 24 of a metal on a carbide, nitride or boride, mostly measured as liquid drops and then raised by 28% (the median by which the solid metals' calculated surface energies exceed their liquids' measured surface tensions), were 1.3 J/m² too high on average, and their differences hardly beat predicting none (1.15 against 1.26 J/m²). The work functions of 41 faces, nearly all of elements, were 0.31 eV off, and 0.11 eV too low on average. Works between other compounds, and the distance, are unchecked. About a fifth of the library was added after this comparison: most of its magnets, ordered alloys and semimetals, every crystal of over 24 atoms, and those with Pr, Nd or a noble gas.", "properties": {"work of separation": {"bar": "missed, with an error in a change of 1.18 J/m², against a bar of 0.45 and 1.44 for predicting no change", "least_change_taken_as_resolved": "1.45 J/m²"}, "contact potential": {"bar": "missed, with an error in a change of 0.41 eV, against a bar of 0.30 and 0.82 for predicting no change", "least_change_taken_as_resolved": "0.45 eV"}}}, "warnings": ["Nothing tests how far the two crystals would react in time, or whether this interface could be grown. Other faces, endings or oxygen contents can give very different values."], "substrate": {"formula": "YRh2", "space_group": "Fd-3m", "lattice_lengths_A": [7.482, 7.482, 7.482], "face": "(110)", "cells_in_the_ending": 1, "outer_planes_before_relaxing": "Rh₂, Y₂Rh₂ at 1.3 Å, Rh₂ at 2.6 Å", "on_the_relaxed_bare_face": "each element's outermost atom lies at a depth of 0.0 Å for Rh and 1.0 Å for Y", "bare_work_function_eV": 4.17}, "film": {"formula": "NiSi2", "space_group": "Fm-3m", "lattice_lengths_A": [5.375, 5.375, 5.375], "face": "(110)", "cells_in_the_ending": 1, "outer_planes_before_relaxing": "NiSi₂, NiSi₂ at 1.9 Å", "on_the_relaxed_bare_face": "each element's outermost atom lies at a depth of 0.0 Å for Si and 0.1 Å for Ni", "note": "The lattice lengths are the unstrained crystal's, and the bare levels the strained film's.", "bare_work_function_eV": 4.64}, "fit": "2 cells of NiSi₂(110) on 1 of YRh₂(110), with [001] along [1-10], in 39.6 Å² and 72 atoms; the film is strained by −1.6% and −1.6% in the plane and +1.4% along its normal", "values": {"work_of_separation_J_per_m2": 3.49, "shortest_distance_across_A": 2.33, "contact_potential_eV": 0.47}, "standard_errors": {"work_of_separation_J_per_m2": 0.04, "contact_potential_eV": 0.09}, "definitions": {"work_of_separation_J_per_m2": "The energy to part the interface into two relaxed slabs, with the film still strained.", "shortest_distance_across_A": "The shortest distance between an atom of the substrate and one of the film.", "contact_potential_eV": "The film's work function less the substrate's, on the bare faces that join.", "standard_errors": "Rough allowances for tied endings, a field in a slab, charge in r²SCAN's bands or a semimetal's gap on the k-mesh. They aren't statistical, and leave out the method's own error."}, "search": ["the learned potential PET-MAD, with D3's dispersion, relaxed 30 placings of 3 pairs of endings, and has a work of separation of 3.74 J/m² for this one", "YRh₂ ends, before relaxing and in one cell of its face, in Rh₂, Y₂Rh₂ at 1.3 Å, Rh₂ at 2.6 Å", "NiSi₂ ends, before relaxing and in one cell of its face, in NiSi₂, NiSi₂ at 1.9 Å"], "other_endings": ["in the same DFT with YRh₂ ending in Rh, Y₂Rh₂ at 1.3 Å, Rh₂ at 2.6 Å (the cut goes through a plane of Rh₂, and leaves it partly filled, with Rh), which ranks 0.05 J/m² behind: contact potential +0.64 eV and work of separation 3.42 J/m², with a bare work function of 4.00 eV for YRh₂ and Si–Rh nearest across (its joined cell's furthest atom, of Y, moved 0.27 Å)", "in the same DFT with YRh₂ ending in Y₂Rh₂, Rh₂ at 1.3 Å, Y₂Rh₂ at 2.6 Å, which ranks 0.58 J/m² behind: contact potential +1.05 eV and work of separation 2.91 J/m², with a bare work function of 3.59 eV for YRh₂ and Si–Rh nearest across (its joined cell's furthest atom, of Y, moved 0.29 Å)", "another pair of endings ties with the first, in this ranking or in the potential's alone, so its values could have come first"], "bonding": "shortest distance across 2.33 Å (Si–Rh, the film's atom first); contacts within 1.17 times their covalent radii and 0.7 Å of both atoms' shortest: Si–Rh 22.7 per nm² at 2.33–2.78 Å, Ni–Rh 7.6 per nm² at 2.37–3.06 Å, Si–Y 5.1 per nm² at 2.90–3.00 Å, Ni–Y 2.5 per nm² at 3.10 Å", "structure": {"cell_A": [[5.29, 0.0, 0.0], [0.0, 7.482, 0.0], [0.0, 0.0, 38.4]], "symbols": "Y Y Rh Rh Rh Rh Y Y Rh Rh Rh Rh Y Y Rh Rh Rh Rh Y Y Rh Rh Rh Rh Y Y Rh Rh Rh Rh Ni Si Si Ni Si Si Ni Si Si Ni Si Si Ni Si Si Ni Si Si Ni Si Si Ni Si Si Ni Si Si Ni Si Si Ni Si Si Ni Si Si Ni Si Si Ni Si Si", "substrate_atoms": 30, "positions_from_the_learned_potential_A": [[0.01, 2.0, 6.85], [2.65, 7.34, 6.85], [3.97, 4.67, 6.93], [1.33, 4.68, 6.93], [2.65, 2.75, 7.96], [0.0, 6.6, 7.97], [2.65, 5.59, 9.45], [0.0, 3.76, 9.44], [1.33, 0.93, 9.34], [3.97, 0.94, 9.34], [0.0, 6.55, 10.64], [2.65, 2.8, 10.63], [0.0, 1.87, 12.01], [2.65, 0.0, 12.01], [3.97, 4.68, 12.01], [1.32, 4.68, 12.01], [2.65, 2.81, 13.33], [0.0, 6.55, 13.33], [2.65, 5.58, 14.6], [5.29, 3.75, 14.66], [1.3, 0.94, 14.69], [3.96, 0.94, 14.73], [5.27, 6.42, 15.95], [2.63, 2.95, 15.92], [0.07, 2.06, 17.38], [2.53, 7.31, 17.2], [4.01, 4.64, 17.5], [1.37, 4.7, 17.75], [2.82, 2.38, 18.43], [5.06, 6.92, 18.54], [1.62, 2.8, 31.44], [3.03, 4.67, 31.54], [0.2, 4.67, 31.55], [4.26, 4.66, 29.47], [0.31, 2.79, 29.63], [2.93, 2.79, 29.63], [1.62, 2.79, 27.65], [2.95, 4.66, 27.65], [0.3, 4.66, 27.65], [4.27, 4.66, 25.75], [0.32, 2.79, 25.75], [2.93, 2.79, 25.75], [1.62, 2.79, 23.88], [2.96, 4.65, 23.8], [0.28, 4.66, 23.82], [4.27, 4.68, 21.9], [0.25, 2.8, 22.01], [2.9, 2.8, 21.87], [1.39, 3.03, 20.2], [2.96, 4.61, 19.67], [0.06, 4.81, 19.73], [1.62, 6.54, 31.44], [3.03, 0.93, 31.54], [0.2, 0.93, 31.55], [4.26, 0.92, 29.47], [0.31, 6.53, 29.63], [2.93, 6.53, 29.63], [1.62, 6.53, 27.65], [2.95, 0.92, 27.65], [0.3, 0.92, 27.65], [4.27, 0.92, 25.75], [0.32, 6.53, 25.75], [2.93, 6.53, 25.75], [1.62, 6.52, 23.87], [2.95, 0.92, 23.84], [0.29, 0.92, 23.85], [4.27, 0.93, 22.0], [0.34, 6.53, 21.92], [2.95, 6.53, 21.94], [1.73, 6.47, 20.12], [3.4, 0.64, 19.86], [0.59, 0.95, 20.14]], "relaxed_positions_A": [[0.01, 2.0, 6.85], [2.65, 7.34, 6.85], [3.97, 4.67, 6.93], [1.33, 4.68, 6.93], [2.65, 2.75, 7.96], [0.0, 6.6, 7.97], [2.65, 5.59, 9.45], [0.0, 3.76, 9.44], [1.33, 0.93, 9.34], [3.97, 0.94, 9.34], [0.0, 6.55, 10.64], [2.65, 2.8, 10.63], [0.0, 1.87, 12.01], [2.65, 0.0, 12.01], [3.97, 4.68, 12.01], [1.32, 4.68, 12.01], [2.65, 2.81, 13.33], [0.0, 6.55, 13.33], [2.64, 5.59, 14.65], [5.29, 3.75, 14.7], [1.3, 0.94, 14.67], [3.95, 0.92, 14.69], [5.27, 6.48, 15.93], [2.61, 2.88, 15.89], [0.06, 2.05, 17.42], [2.49, 7.28, 17.29], [3.97, 4.65, 17.38], [1.32, 4.67, 17.69], [2.84, 2.43, 18.43], [5.01, 6.89, 18.58], [1.64, 2.82, 31.53], [3.05, 4.69, 31.63], [0.23, 4.69, 31.64], [4.29, 4.68, 29.56], [0.33, 2.81, 29.71], [2.95, 2.81, 29.72], [1.64, 2.8, 27.74], [2.97, 4.68, 27.74], [0.32, 4.68, 27.74], [4.29, 4.67, 25.84], [0.34, 2.8, 25.84], [2.95, 2.8, 25.84], [1.65, 2.8, 23.97], [2.98, 4.67, 23.87], [0.31, 4.68, 23.88], [4.29, 4.69, 21.97], [0.29, 2.83, 22.07], [2.93, 2.82, 21.93], [1.44, 3.01, 20.25], [2.97, 4.66, 19.62], [0.1, 4.81, 19.76], [1.64, 6.56, 31.53], [3.05, 0.94, 31.63], [0.23, 0.94, 31.64], [4.29, 0.94, 29.56], [0.33, 6.55, 29.71], [2.95, 6.55, 29.72], [1.64, 6.55, 27.74], [2.97, 0.93, 27.74], [0.32, 0.93, 27.74], [4.29, 0.93, 25.84], [0.34, 6.54, 25.84], [2.95, 6.54, 25.84], [1.65, 6.55, 23.96], [2.98, 0.94, 23.91], [0.31, 0.93, 23.92], [4.29, 0.94, 22.05], [0.36, 6.53, 21.99], [2.98, 6.54, 22.01], [1.74, 6.5, 20.2], [3.36, 0.7, 19.91], [0.55, 0.94, 20.16]], "largest_force_eV_per_A": 0.023}, "run_times": ["structure search with the learned potential PET-MAD and D3 (72 atoms): 178 s on 16 vCPUs (Intel Xeon).", "r²SCAN+rVV10 relaxation of a slab in our DFT code, 7 runs (30 to 72 atoms): 34 to 133 s each on 16 vCPUs (AMD EPYC).", "r²SCAN+rVV10 single point of a slab in our DFT code, 7 runs (30 to 72 atoms): 37 to 165 s each on 16 vCPUs (AMD EPYC)."]}